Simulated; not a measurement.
{"formula": "La4Co2Sn", "space_group": "Cc", "property": "electric field gradients and quadrupole couplings", "method": {"name": "r²SCAN", "program": "dft", "known_error": "In our tests on 74 crystals, 83 quadrupole couplings of various elements lay typically 10% from the measured ones, and within 25% four times in five, though small ones can be far off."}, "notes": ["The gradients are for atoms at rest. Vzz is the tensor's principal value of largest size. A coupling is the size of eQVzz/h, for the isotope's tabulated quadrupole moment Q (Stone, IAEA, INDC(NDS)-0833, 2021). A site's number counts its element's sites in the structure's order.", "Spin–orbit coupling is left out, which can move the gradients at and beside Sn. In our tests it moved some heavy elements' by next to nothing, and Bi's in Bi₂Se₃ by over half.", "The remaining notes are on the crystal's structure and ground state.", "r²SCAN puts the magnetic metals Cr, Fe and Co too low in energy beside many of their compounds, so one that has been made can seem unstable, most of all where that element is among its competing phases."], "caution": "Some of these results are doubtful; see the notes after them.", "structure": {"cell": {"a": 8.396, "b": 16.09, "c": 7.063, "beta": 127.2}, "sites": [["La", "4a", 0, 0.0239, 0], ["La", "4a", -0.0047, 0.4146, 0.6047], ["La", "4a", 0.3109, 0.2839, 0.2212], ["La", "4a", 0.4824, 0.2917, 0.8721], ["Co", "4a", 0.1119, 0.1725, 0.7812], ["Co", "4a", 0.244, 0.408, 0.4811], ["Sn", "4a", 0.3995, 0.1095, 0.5524]], "relaxed_in": "r²SCAN", "starting_structure": "a calculated one from the Alexandria database"}, "values": {"sites": {"La1": {"Vzz_1e21_V_per_m2": 16.5, "asymmetry": 0.39, "isotope": "139La", "quadrupole_coupling_size_MHz": 82.2, "highest_NQR_line_MHz": 17.3}, "La2": {"Vzz_1e21_V_per_m2": 4.67, "asymmetry": 0.82, "isotope": "139La", "quadrupole_coupling_size_MHz": 23.3, "highest_NQR_line_MHz": 4.62}, "La3": {"Vzz_1e21_V_per_m2": 17.7, "asymmetry": 0.54, "isotope": "139La", "quadrupole_coupling_size_MHz": 88.2, "highest_NQR_line_MHz": 18.3}, "La4": {"Vzz_1e21_V_per_m2": 15.1, "asymmetry": 0.83, "isotope": "139La", "quadrupole_coupling_size_MHz": 75.3, "highest_NQR_line_MHz": 14.9}, "Co1": {"Vzz_1e21_V_per_m2": -9.72, "asymmetry": 0.27, "Vzz_axis": "at 87° to its shortest bond (to La)", "isotope": "59Co", "quadrupole_coupling_size_MHz": 98.7, "highest_NQR_line_MHz": 21.0}, "Co2": {"Vzz_1e21_V_per_m2": 11.4, "asymmetry": 0.73, "Vzz_axis": "at 16° to its shortest bond (to La)", "isotope": "59Co", "quadrupole_coupling_size_MHz": 115, "highest_NQR_line_MHz": 23.3}, "Sn": {"Vzz_1e21_V_per_m2": 6.26, "asymmetry": 0.35}}}, "ground_state": {"method": "r²SCAN", "program": "dft", "energy_above_hull_meV_per_atom": 147, "magnetic_order": "none"}, "notes_on_the_results": {"notes": ["By Löwdin's projections, Co1's d orbitals hold 8.00 electrons, and dxy + dx²−y² − (dxz + dyz)/2 − dz² is −0.02, with z along the axis of Vzz; Co2's d orbitals hold 8.02 electrons, and dxy + dx²−y² − (dxz + dyz)/2 − dz² is +0.07, with z along the axis of Vzz. These counts move charge from anions to cations, so they compare only between sites with like neighbours, and to about 0.03 electron. A positive imbalance makes Vzz more positive, but uneven p orbitals, which aren't counted, often outweigh it.", "At La1, La2, La3, La4 and Sn, a coarser mesh of k-points may change the gradient by up to a quarter, or by 0.04 × 10²¹ V/m² where it is small.", "Where the asymmetry is near 1, Vzz's sign and axis say little.", "The remaining notes are on the crystal's structure and ground state.", "The crystal's relaxation moved far from the starting structure."]}, "run_times": {"this_property": ["r²SCAN single point with electric field gradients, 2 runs (14 atoms): 57 s (245 k-points) and 2.5 min (480 k-points) on 16 vCPUs (Intel Xeon).", "r²SCAN single point (14 atoms, 245 k-points): 74 s on 16 vCPUs (Intel Xeon).", "Together these used 74 vCPU-minutes."]}}